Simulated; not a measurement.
{"series": "Capture at the levels of Mg_Si–F_i in 4H-SiC", "what_changes": "the charge", "about": "These values are gathered from the members' own records, and the series may have further members that aren't given here. A pair of members is compared in the methods that have both. The methods disagree on it if two put it in opposite orders, each by more than any stated margin, and it's otherwise too close to tell if one is within that margin. Signs are counted likewise. A percentage is null where the mean size is within the margin. Agreement between methods doesn't show that they're right.", "quantities": [{"quantity": "the level above the valence band, in eV", "methods_and_checks": ["DFT, in supercells of 120 to 224 sites, with the screened hybrid HSE06, r²SCAN with 1/ε∞ of exact exchange (DD-r²SCAN), the middle-range hybrid HISS and plain r²SCAN. Each has its own band edges and its own curves, along the line between the two charges' minima. A small v is a vacancy. HSE06's levels passed their lab check, missing 55 measured ones, mostly in Si, Ge and GaN, by 0.13 eV on average (10% of the gap), while HISS's and r²SCAN's failed it. HSE06's differences within a host missed by 0.14 eV, nearly their own mean size, its only three in oxides were about 0.4 eV too shallow, and no gate oxide or silicon nitride was checked."], "members": [{"member": "(+1/0)", "note": "It lies on the quasi-cubic site of Si. Its own record has further notes.", "HSE06": 0.48, "DD-r²SCAN": 0.64, "HISS": 0.73, "r²SCAN": 0.24}, {"member": "(0/-1)", "note": "It lies on the quasi-cubic site of Si. Its own record has further notes.", "HSE06": 1.1, "HISS": 1.4, "r²SCAN": 0.81}, {"member": "(-2/-3)", "note": "It lies on the hexagonal site of Si. -2 is never the stable charge. Its own record has further notes.", "HSE06": 2.11, "DD-r²SCAN": 2.3, "HISS": 2.48, "r²SCAN": 1.78}]}, {"quantity": "the mean of the two charges' relaxation energies, in eV", "methods_and_checks": ["DFT, in supercells of 120 to 224 sites, with the screened hybrid HSE06, r²SCAN with 1/ε∞ of exact exchange (DD-r²SCAN), the middle-range hybrid HISS and plain r²SCAN. Each has its own band edges and its own curves, along the line between the two charges' minima. A small v is a vacancy. These missed their lab check: 20 in HSE06, mostly in GaN, were too large by 0.17 eV on average (53% of their mean), as an offset and not a factor, though changes within a host were good to 28%."], "members": [{"member": "(+1/0)", "note": "It lies on the quasi-cubic site of Si. Its own record has further notes.", "HSE06": 0.37, "DD-r²SCAN": 0.42, "HISS": 0.56, "r²SCAN": 0.28}, {"member": "(0/-1)", "note": "It lies on the quasi-cubic site of Si. Its own record has further notes.", "HSE06": 0.46, "DD-r²SCAN": 0.49, "HISS": 0.61, "r²SCAN": 0.37}, {"member": "(-2/-3)", "note": "It lies on the hexagonal site of Si. -2 is never the stable charge. Its own record has further notes.", "HSE06": 0.66, "DD-r²SCAN": 0.69, "HISS": 0.77, "r²SCAN": 0.55}], "agreement": {"margin": 0.03, "all methods": {"on_each_member's_sign": {"disagree": 0}, "on_each_pair's_order": {"disagree": 0}}, "DD-r²SCAN against HSE06": {"on_each_member's_sign": {"disagree": 0}, "on_each_pair's_order": {"disagree": 0}, "mean_difference": 0.0367, "mean_absolute_difference_as_percent_of_the_mean_size": 7.4, "mean_absolute_difference_in_changes_between_members_as_percent_of_their_mean_size": 6.9}, "HISS against HSE06": {"on_each_member's_sign": {"disagree": 0}, "on_each_pair's_order": {"disagree": 0}, "mean_difference": 0.15, "mean_absolute_difference_as_percent_of_the_mean_size": 30.2, "mean_absolute_difference_in_changes_between_members_as_percent_of_their_mean_size": 27.6}, "r²SCAN against HSE06": {"on_each_member's_sign": {"disagree": 0}, "on_each_pair's_order": {"disagree": 0}, "mean_difference": -0.0967, "mean_absolute_difference_as_percent_of_the_mean_size": 19.5, "mean_absolute_difference_in_changes_between_members_as_percent_of_their_mean_size": 6.9}}}, {"quantity": "the classical barrier to capturing an electron, in eV, where the level is in the gap and the curves give one under 2.5", "methods_and_checks": ["DFT, in supercells of 120 to 224 sites, with the screened hybrid HSE06, r²SCAN with 1/ε∞ of exact exchange (DD-r²SCAN), the middle-range hybrid HISS and plain r²SCAN. Each has its own band edges and its own curves, along the line between the two charges' minima. A small v is a vacancy. These missed their lab check: half of 16 in HSE06 were 0.12 to 2.3 eV where the measured activation energy is under 0.09, so a high one doesn't show that the real capture is slow."], "members": [{"member": "(+1/0)", "note": "It lies on the quasi-cubic site of Si. Its own record has further notes. HSE06's is over 2.5."}, {"member": "(0/-1)", "note": "It lies on the quasi-cubic site of Si. Its own record has further notes. HSE06's is over 2.5."}, {"member": "(-2/-3)", "note": "It lies on the hexagonal site of Si. -2 is never the stable charge. Its own record has further notes.", "HSE06": 0.03, "DD-r²SCAN": 0.06, "HISS": 0.04, "r²SCAN": 0.01}]}, {"quantity": "the classical barrier to capturing a hole, in eV, where the level is in the gap and the curves give one under 2.5", "methods_and_checks": ["DFT, in supercells of 120 to 224 sites, with the screened hybrid HSE06, r²SCAN with 1/ε∞ of exact exchange (DD-r²SCAN), the middle-range hybrid HISS and plain r²SCAN. Each has its own band edges and its own curves, along the line between the two charges' minima. A small v is a vacancy. These missed their lab check: half of 16 in HSE06 were 0.12 to 2.3 eV where the measured activation energy is under 0.09, so a high one doesn't show that the real capture is slow."], "members": [{"member": "(+1/0)", "note": "It lies on the quasi-cubic site of Si. Its own record has further notes. In HISS the carrier moves to other atoms on the way to the valence band, and the curves follow it.", "HSE06": 0.03, "r²SCAN": 0.0}, {"member": "(0/-1)", "note": "It lies on the quasi-cubic site of Si. Its own record has further notes. HSE06's is 0.3 to 0.5, by where the extension begins. DD-r²SCAN's and HISS's rest on an extended curve."}, {"member": "(-2/-3)", "note": "It lies on the hexagonal site of Si. -2 is never the stable charge. Its own record has further notes. HSE06's, DD-r²SCAN's, HISS's and r²SCAN's rest on an extended curve."}]}]}